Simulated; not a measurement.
{"material": "Bi₂Te₂S on phosphorene", "family": "stacked monolayers of unlike semiconductors", "design": {"first": "phosphorene", "second": "Bi2Te2S"}, "what": "The band offsets of one monolayer on another. The barrier for an electron is the second sheet's conduction edge less the first's, and for a hole the first's valence edge less the second's. Where a sheet's two faces are of different elements, the one named last faces the other sheet. A polar sheet's free structure may be given either way up. No sheet's stability was tested. Structures are Cartesian, in Å.", "method": "The programs are VASP 6.6.1 (our patched build r9) and our DFT code, both without spin polarisation. Each free sheet is relaxed in r²SCAN+rVV10 in VASP, within its structure type, after a rough relaxation in PBEsol. Its band edges against the vacuum are from HSE06 in VASP, plus a shift by spin–orbit coupling. Its r²SCAN edges, which are given for comparison, are also VASP's, without the coupling. For phosphorene, the spin–orbit shift is from r²SCAN in VASP. For Bi₂Te₂S, the spin–orbit shift is the difference between HSE06's bands with and without the coupling, in our DFT code. That sheet's bands are then interpolated onto a finer k-mesh, with the help of r²SCAN's bands with the coupling, also from our DFT code. A slightly strained common cell gives the spacing, the binding and the dipole that joining makes, which is added to the offsets. The stack is relaxed in r²SCAN+rVV10 in VASP, with no dipole correction, and then in our DFT code, with a dipole correction, to forces of 0.03 eV/Å. Its binding and dipole are from single points in r²SCAN+rVV10 in our DFT code, with a dipole correction and without spin–orbit coupling. The common cell stands for a twisted or incommensurate stack, on which the spacing and binding depend. The sheets' mixing of states and screening of each other are left out, as are excitons, and an alloy is one ordered cell. The check against measurements used only VASP, with spin–orbit shifts from r²SCAN, so the steps in our DFT code are untested against measurement.", "check_against_measurements": {"summary": "No barrier for electrons was scored against a measurement in this family. Five between dichalcogenides of Mo, W or Pt were missed by 0.07 eV on average (Baranowski 2017, Li 2021, Catanzaro 2023, Zhao 2024, Zhang 2025). The one that was found for another sheet, from MoS₂ into BN, is converted from two measurements for holes that disagree (Xing 2020, Huberich 2026), and the calculation is 1.3 eV under their mean. The barrier for holes failed its check, mostly through doubtful measurements that it missed by up to 2.8 eV, as from WSe₂ into SnS₂ (Zribi 2019). It was 0.4 to 0.5 eV too small into BN from three dichalcogenides (Ulstrup 2019, Sushko 2020, Magorrian 2022), and 0.4 too large from MoSe₂ into PbI₂ (Xiao 2020). From WS₂ into GaS it is 0.97 eV, against 0.58 for stoichiometric GaS and 0.92 for a sulphur-poor film (Lu 2021). The least change below is a guess from those misses. No binding energy was checked.", "properties": {"barrier for electrons": {"bar": "unchecked", "least_change_taken_as_resolved": "0.6 eV"}}, "failed": {"barrier for holes": "an error in a change of 1.12 eV, against a bar of 0.35 and 1.07 for predicting no change, mostly through three doubtful measurements among nine"}}, "caution": "Some of these results are doubtful; see the notes after them.", "first": {"name": "phosphorene", "formula": "P", "structure_type": "puckered, like black phosphorus", "edges_against_the_facing_vacuum_eV": {"r2SCAN": {"valence": -5.189, "conduction": -4.121}, "HSE06": {"valence": -5.442, "conduction": -3.887}, "HSE06_with_spin_orbit_shift": {"valence": -5.441, "conduction": -3.887}}, "edges_in_this_cell's_zone": ["0.09 Å⁻¹ from Γ", "Γ"], "gap_eV": 1.554, "least_direct_gap_eV": 1.555, "vacuum_rise_from_far_to_facing_side_eV": 0.0, "before_relaxing": {"symbols": ["P", "P", "P", "P"], "cell": [[3.2956, 0.0, 0.0], [0.0, 4.5368, 0.0], [0.0, 0.0, 16.0972]], "positions": [[0.0, 0.362944, 9.0972], [1.6478, 1.905456, 9.0972], [1.6478, 2.631344, 7.0], [0.0, -0.362944, 7.0]]}, "relaxed": {"symbols": ["P", "P", "P", "P"], "cell": [[3.280529, 0.0, 0.0], [0.0, 4.582374, 0.0], [0.0, 0.0, 16.082284]], "positions": [[0.0, 0.414175, 9.082284], [1.640265, 1.877012, 9.082284], [1.640265, 2.705361, 7.0], [0.0, 4.168199, 7.0]]}}, "second": {"name": "Bi2Te2S", "formula": "Bi2Te2S", "structure_type": "five planes, like Bi₂Te₃", "edges_against_the_facing_vacuum_eV": {"r2SCAN": {"valence": -5.664, "conduction": -4.424}, "HSE06": {"valence": -5.842, "conduction": -4.404}, "HSE06_with_spin_orbit_shift": {"valence": -5.607, "conduction": -5.032}}, "edges_in_this_cell's_zone": ["0.12 Å⁻¹ from Γ", "Γ"], "gap_eV": 0.576, "least_direct_gap_eV": 0.724, "vacuum_rise_from_far_to_facing_side_eV": 0.0, "before_relaxing": {"symbols": ["Te", "Bi", "S", "Bi", "Te"], "cell": [[4.5, 0.0, 0.0], [-2.25, 3.897114, 0.0], [0.0, 0.0, 18.231097]], "positions": [[0.0, 0.0, 7.0], [0.0, 2.598076, 8.5], [2.25, 1.299038, 9.115549], [0.0, 0.0, 9.731097], [0.0, 2.598076, 11.231097]]}, "relaxed": {"symbols": ["Te", "Bi", "S", "Bi", "Te"], "cell": [[4.242655, 0.0, 0.0], [-2.121328, 3.674247, 0.0], [0.0, 0.0, 21.050007]], "positions": [[0.0, 0.0, 7.0], [0.0, 2.449498, 8.779352], [2.121328, 1.224749, 10.525004], [-0.0, 0.0, 12.270655], [0.0, 2.449498, 14.050007]]}}, "alignment": "type II, with electrons in Bi₂Te₂S and holes in phosphorene, 0.35 eV apart", "barriers_from_first_into_second_eV": {"electron": -1.205, "hole": 0.226}, "stack": {"principal_strains": [[0.0242, -0.0052], [0.0053, -0.0226]], "spacing_A": 3.499, "rigid_binding_meV_per_A2": 16.48, "rise_of_second_sheet_by_the_dipole_eV": -0.06, "before_relaxing": {"symbols": ["P", "P", "P", "P", "P", "P", "P", "P", "P", "P", "P", "P", "P", "P", "P", "P", "P", "P", "P", "P", "P", "P", "P", "P", "P", "P", "P", "P", "P", "P", "P", "P", "Te", "Bi", "S", "Bi", "Te", "Te", "Bi", "S", "Bi", "Te", "Te", "Bi", "S", "Bi", "Te", "Te", "Bi", "S", "Bi", "Te", "Te", "Bi", "S", "Bi", "Te", "Te", "Bi", "S", "Bi", "Te", "Te", "Bi", "S", "Bi", "Te", "Te", "Bi", "S", "Bi", "Te"], "cell": [[11.042097, 0.0, 0.0], [-1.837289, 11.097065, 0.0], [0.0, 0.0, 26.633291]], "positions": [[7.864677, 1.011008, 9.082284], [5.708283, 0.376126, 9.082284], [3.496525, 10.72094, 7.0], [4.330317, 8.698924, 7.0], [6.946032, 6.55954, 9.082284], [4.789639, 5.924658, 9.082284], [4.415169, 5.172408, 7.0], [5.248961, 3.150392, 7.0], [4.874491, 2.398141, 9.082284], [2.718098, 1.763259, 9.082284], [2.343628, 1.011009, 7.0], [1.340132, 10.086057, 7.0], [3.955847, 7.946673, 9.082284], [1.799453, 7.311791, 9.082284], [1.424984, 6.559541, 7.0], [2.258776, 4.537525, 7.0], [1.884306, 3.785274, 9.082284], [-0.272088, 3.150392, 9.082284], [10.39554, 2.398142, 7.0], [0.187235, 0.376125, 7.0], [9.017573, 10.720939, 9.082284], [6.86118, 10.086057, 9.082284], [6.48671, 9.333807, 7.0], [7.320502, 7.311791, 7.0], [0.965662, 9.333806, 9.082284], [-1.190732, 8.698924, 9.082284], [9.476896, 7.946674, 7.0], [-0.731409, 5.924658, 7.0], [9.936218, 5.172407, 9.082284], [7.779824, 4.537525, 9.082284], [7.405355, 3.785275, 7.0], [8.239147, 1.763259, 7.0], [8.82353, 7.105666, 19.633291], [7.289395, 5.256155, 17.853939], [6.446538, 7.568044, 16.108287], [8.82353, 7.105666, 14.362636], [7.289395, 5.256155, 12.583284], [8.132251, 2.944266, 19.633291], [6.598116, 1.094756, 17.853939], [5.75526, 3.406644, 16.108287], [8.132251, 2.944266, 14.362636], [6.598116, 1.094756, 12.583284], [5.603683, 9.879932, 19.633291], [4.069548, 8.030421, 17.853939], [3.226692, 10.34231, 16.108287], [5.603683, 9.879932, 14.362636], [4.069548, 8.030421, 12.583284], [4.912404, 5.718532, 19.633291], [3.378269, 3.869022, 17.853939], [2.535413, 6.180911, 16.108287], [4.912404, 5.718532, 14.362636], [3.378269, 3.869022, 12.583284], [4.221125, 1.557133, 19.633291], [0.849702, 10.804687, 17.853939], [1.844134, 2.019511, 16.108287], [4.221125, 1.557133, 14.362636], [0.849702, 10.804687, 12.583284], [1.692558, 8.492799, 19.633291], [0.158423, 6.643288, 17.853939], [-0.684433, 8.955177, 16.108287], [1.692558, 8.492799, 14.362636], [0.158423, 6.643288, 12.583284], [1.001279, 4.331399, 19.633291], [10.509241, 2.481889, 17.853939], [9.666385, 4.793777, 16.108287], [1.001279, 4.331399, 14.362636], [10.509241, 2.481889, 12.583284], [0.31, 0.17, 19.633291], [7.980673, 9.417554, 17.853939], [8.975106, 0.632378, 16.108287], [0.31, 0.17, 14.362636], [7.980673, 9.417554, 12.583284]]}, "relaxed": {"symbols": ["P", "P", "P", "P", "P", "P", "P", "P", "P", "P", "P", "P", "P", "P", "P", "P", "P", "P", "P", "P", "P", "P", "P", "P", "P", "P", "P", "P", "P", "P", "P", "P", "Te", "Bi", "S", "Bi", "Te", "Te", "Bi", "S", "Bi", "Te", "Te", "Bi", "S", "Bi", "Te", "Te", "Bi", "S", "Bi", "Te", "Te", "Bi", "S", "Bi", "Te", "Te", "Bi", "S", "Bi", "Te", "Te", "Bi", "S", "Bi", "Te", "Te", "Bi", "S", "Bi", "Te"], "cell": [[11.042097, 0.0, 0.0], [-1.837289, 11.097065, 0.0], [0.0, 0.0, 26.743152]], "positions": [[7.853085, 1.012446, 9.118868], [5.726108, 0.35505, 9.125402], [3.48078, 10.732692, 7.025509], [4.360607, 8.707316, 6.98372], [6.93811, 6.557195, 9.129794], [4.806633, 5.935442, 9.137607], [4.402253, 5.169436, 7.058755], [5.25339, 3.137298, 7.054206], [4.859255, 2.390737, 9.145586], [2.728811, 1.758044, 9.143897], [2.322836, 1.011638, 7.05492], [1.361132, 10.087051, 7.031925], [3.956767, 7.973896, 9.071998], [1.840262, 7.31293, 9.121817], [1.409581, 6.557087, 7.047075], [2.28195, 4.533274, 7.042671], [1.846372, 3.784917, 9.119066], [-0.267611, 3.123946, 9.074963], [10.368196, 2.374384, 6.994354], [0.208151, 0.353121, 7.051238], [8.994381, 10.724898, 9.146923], [6.867484, 10.073521, 9.120364], [6.487059, 9.336555, 7.023223], [7.349013, 7.306922, 7.044593], [0.965424, 9.338634, 9.119739], [-1.159996, 8.696618, 9.146536], [9.467675, 7.951782, 7.059763], [-0.711926, 5.925232, 7.05143], [9.913473, 5.152581, 9.122946], [7.79029, 4.512979, 9.102376], [7.374767, 3.773772, 7.016978], [8.242925, 1.744093, 7.021686], [8.822814, 7.154106, 19.736741], [7.290102, 5.271751, 17.941326], [6.444204, 7.575855, 16.179399], [8.828614, 7.094806, 14.415386], [7.283135, 5.215544, 12.636999], [8.132175, 2.992425, 19.732999], [6.596084, 1.110525, 17.941236], [5.754306, 3.411537, 16.189596], [8.133271, 2.932228, 14.427949], [6.59555, 1.061759, 12.630401], [5.60304, 9.925701, 19.733253], [4.06808, 8.048597, 17.937603], [3.227711, 10.345388, 16.1785], [5.60292, 9.872872, 14.42336], [4.071822, 7.985986, 12.62973], [4.913143, 5.76614, 19.730692], [3.377115, 3.886578, 17.942798], [2.527434, 6.183597, 16.178107], [4.904856, 5.709881, 14.432673], [3.388202, 3.833402, 12.611836], [4.220104, 1.604055, 19.734097], [0.850172, 10.822182, 17.941141], [1.841639, 2.028334, 16.175198], [4.210783, 1.55136, 14.41433], [0.845071, 10.77139, 12.611445], [1.692065, 8.540987, 19.733018], [0.158464, 6.659486, 17.944502], [-0.679587, 8.954428, 16.182433], [1.68103, 8.484194, 14.408481], [0.152931, 6.607682, 12.601982], [1.000958, 4.37923, 19.738224], [10.510681, 2.501218, 17.942814], [9.67437, 4.792733, 16.177968], [0.999592, 4.322032, 14.39918], [10.501131, 2.427396, 12.619554], [0.310959, 0.218304, 19.733894], [7.981455, 9.432768, 17.945652], [8.974032, 0.635444, 16.181957], [0.31263, 0.156844, 14.421721], [7.982121, 9.372563, 12.625385]]}}, "notes_on_the_results": {"warnings": ["One barrier is too near zero for this method to settle the type of alignment."]}, "run_times": ["HSE06 bands of a free sheet in our DFT code, on 12×12 k-points (5 atoms): 15 s on 16 vCPUs (AMD EPYC).", "HSE06 bands of a free sheet with spin–orbit coupling in our DFT code, on 12×12 k-points (5 atoms): 1,096 s on 16 vCPUs (Intel Xeon).", "r²SCAN bands of a free sheet with spin–orbit coupling in our DFT code, on 24×24 k-points (5 atoms): 25 s on 16 vCPUs (Intel Xeon).", "relaxation in r²SCAN+rVV10, in our DFT code (72 atoms): 31 s on 16 vCPUs (AMD EPYC).", "single point in r²SCAN+rVV10, in our DFT code (72 atoms): 27 s on 16 vCPUs (Intel Xeon).", "single point in r²SCAN+rVV10, in our DFT code, 2 runs (32 to 40 atoms): 11 to 25 s each on 8 vCPUs (AMD EPYC)."]}